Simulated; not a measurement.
{"formula": "Ge3Si2O(PO4)6", "space_group": "P-31c", "property": "lattice thermal conductivity", "of": {"temperature_K": 300}, "method": {"name": "the phonons' Boltzmann equation with three-phonon, four-phonon and isotope scattering, and wave-like tunnelling between branches, on forces from r²SCAN", "program": "The DFT code, phono3py 4.13 and FourPhonon 1.3, with our own scripts for the force constants", "known_error": "In our test of r²SCAN near 300 K on 44 crystals that are bonded in three dimensions, it lay typically 13% above single crystals' measured values and 50% above polycrystals', and one in ten was off by a factor of 2."}, "notes": ["The conductivity is a mean over directions, for the perfect lattice as it is at 0 K, whether or not that survives to this temperature.", "The force constants were fitted to the forces in 24 randomly displaced supercells, with Born charges found by perturbation theory with r²SCAN.", "The strongest bonds set the cubic forces' share, which says little of a loosely held atom.", "The carriers' medians are weighted by the heat that each mode carries, and that of the free path needn't be the product of the other two. These medians follow whichever modes still carry the heat, so more scattering can raise them.", "Branches are counted from the lowest at each wavevector.", "The phonons' mesh has 75 wavevectors, and a listed mode's share of the heat is that of all its equivalent wavevectors together. The modes nearest Γ also stand for the longer waves that the mesh misses, so their shares, and those of the lowest frequencies, depend on the mesh. The four-phonon rates are sampled at random, so the lifetime and share of a mode that is scattered mostly that way can be far off.", "Tunnelling between branches is in the conductivity, and is left out of the shares of the heat and of the medians.", "An element's sites are numbered in the order in which the structure lists them.", "Wavevectors q are in the reciprocal axes of the conventional cell.", "The remaining notes are on the crystal's structure and ground state.", "The gap in r²SCAN is typically 20 to 30% too narrow, by our tests."], "caution": "Some of these results are doubtful; see the notes after them.", "structure": {"cell": {"a": 7.98, "c": 16.496}, "sites": [["Ge", "2c", "1/3", "2/3", 0.25], ["Ge", "4f", "1/3", "2/3", 0.5241], ["Si", "4e", 0, 0, 0.1531], ["P", "12i", 0.0475, 0.3855, 0.3922], ["O", "2a", 0, 0, 0.25], ["O", "12i", 0.0463, 0.207, 0.8828], ["O", "12i", 0.1155, 0.5405, 0.9105], ["O", "12i", 0.1373, 0.4717, 0.311], ["O", "12i", 0.1988, 0.4445, 0.4592]], "relaxed_in": "r²SCAN", "starting_structure": "a measured one from the Crystallography Open Database"}, "values": {"conductivity_W_per_m_K": 2.7, "conductivity_by_axis_W_per_m_K": null, "isotopically_pure_conductivity_W_per_m_K": 2.7, "conductivity_in_100_nm_grains_W_per_m_K": 2.1, "frequency_below_which_heat_is_carried_in_100_nm_grains_cm-1": {"50%": 70, "90%": 268}, "percent_of_heat_by_the_lowest_three_branches_in_100_nm_grains": 32, "lattice_thermal_diffusivity_mm2_per_s": 1.4, "isochoric_heat_capacity_MJ_per_m3_K": 1.99, "heat_carriers": {"median_free_path_nm": 22, "median_speed_km_per_s": 3.6, "median_lifetime_ps": 7.4, "percent_of_heat_capacity_that_carries_half_the_heat": 0.3}, "frequency_below_which_heat_is_carried_cm-1": {"50%": 60, "90%": 226}, "percent_of_heat_by_frequency_cm-1": {"0 to 50": 37, "50 to 100": 34, "100 to 150": 10, "150 to 200": 6, "200 to 250": 5, "250 to 300": 3, "300 to 350": 1, "over 350": 4}, "percent_of_heat_by_branch": {"1": 9, "2": 7, "3": 29, "4": 12, "5": 8, "6": 2, "7 to 216": 33}, "modes_that_carry_the_most_heat": [{"branch": 3, "at": "q = (1/5, 0, 0)", "equivalent_wavevectors": 6, "frequency_cm-1": 44, "speed_km_per_s": 4.2, "lifetime_ps": 32, "percent_of_heat": 21.8}, {"branch": 4, "at": "q = (1/5, 0, 0)", "equivalent_wavevectors": 6, "frequency_cm-1": 62, "speed_km_per_s": 5.1, "lifetime_ps": 11, "percent_of_heat": 10.9}, {"branch": 5, "at": "q = (0, 0, 1/3)", "equivalent_wavevectors": 2, "frequency_cm-1": 50, "speed_km_per_s": 6.2, "lifetime_ps": 16, "percent_of_heat": 6.0}, {"branch": 3, "at": "q = (1/5, 0, 1/3)", "equivalent_wavevectors": 12, "frequency_cm-1": 53, "speed_km_per_s": 3.3, "lifetime_ps": 7.8, "percent_of_heat": 5.4}, {"branch": 1, "at": "q = (0, 0, 1/3)", "equivalent_wavevectors": 2, "frequency_cm-1": 27, "speed_km_per_s": 3.8, "lifetime_ps": 33, "percent_of_heat": 4.7}, {"branch": 2, "at": "q = (0, 0, 1/3)", "equivalent_wavevectors": 2, "frequency_cm-1": 27, "speed_km_per_s": 3.8, "lifetime_ps": 33, "percent_of_heat": 4.7}, {"branch": 1, "at": "q = (1/5, 0, 1/3)", "equivalent_wavevectors": 12, "frequency_cm-1": 44, "speed_km_per_s": 2.3, "lifetime_ps": 6.8, "percent_of_heat": 2.2}, {"branch": 5, "at": "q = (1/5, 0, 1/3)", "equivalent_wavevectors": 12, "frequency_cm-1": 69, "speed_km_per_s": 2.8, "lifetime_ps": 5.4, "percent_of_heat": 1.8}], "heat_capacity_weighted_anharmonic_linewidth_percent_of_frequency": 2.5, "cubic_forces_at_classical_thermal_displacements_percent_of_harmonic": 12, "four_phonon_percent_of_heat_carrying_phonons_scattering": 17, "tunnelling_percent_of_conductivity": 30}, "ground_state": {"method": "r²SCAN", "program": "dft", "energy_above_hull_meV_per_atom": 0, "magnetic_order": "none"}, "notes_on_the_results": {"notes": ["The values by direction aren't settled, since the mesh of phonons is too coarse for them.", "The conductivity would be 20% higher without four-phonon scattering, and 1% higher in the relaxation-time approximation.", "Our own correction for the longest sound waves, which phono3py's mesh samples poorly, gives 16% of the conductivity.", "The grains' walls are taken to scatter every phonon. The conductivity in grains includes 0.82 W/(m K) of tunnelling, which was calculated again with the walls' scattering added to the modes' widths.", "Tunnelling isn't calculated again for the mean values without four-phonon scattering and with one isotope of each element, but is held at 0.82 W/(m K).", "By the fitted force constants, the lowest optical mode at Γ is 36 cm⁻¹, with 77% of its kinetic energy on O (46% on O4 and 13% on O2) and 13% on Ge (12% on Ge2); and the lowest mode of the waves that double the cell, at M, is 37 cm⁻¹, with 73% of its kinetic energy on O (40% on O4 and 14% on O2), 12% on Ge (11% on Ge2) and 12% on P. Under 40 cm⁻¹ the fit can be off by tens of cm⁻¹, and can hide a weak instability. A mode can be low because its atoms are heavy, so these shares needn't show which atom is held most loosely.", "A separate calculation of its harmonic spectrum, by frozen waves, found no imaginary mode at its own wavevectors."]}, "run_times": {"this_property": ["Drawing of randomly displaced supercells: 6 s on 4 vCPUs (AMD EPYC).", "r²SCAN single point, 28 runs: from 18 s (216 atoms, 2 k-points) to 71 s (360 atoms, 2 k-points) on 16 vCPUs (AMD EPYC), summing to 18 min.", "r²SCAN DFPT permittivity and Born charges with their ground state (72 atoms, 12 k-points, further k-points of its own for the field's response): 44 s on 16 vCPUs (AMD EPYC).", "phono3py and FourPhonon, phonon Boltzmann transport with three-phonon scattering and randomly sampled four-phonon processes, after a fit of force constants to given forces (72 atoms, 75 three-phonon q-points): 17 min on 16 vCPUs (AMD EPYC).", "Together these used 9.6 vCPU-hours."]}}